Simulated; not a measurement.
{"formula": "CuMgO2", "space_group": "Cmme", "property": "electric field gradients and quadrupole couplings", "method": {"name": "r²SCAN", "program": "dft", "known_error": "In our tests on 74 crystals, none a known magnet or with a U, 83 quadrupole couplings lay typically 10% from the measured ones, but small ones can be far off, and in four salts with nearly degenerate d orbitals Fe's Mössbauer splittings were mostly 1.6 to 3 times too large."}, "notes": ["The gradients are for atoms at rest. Vzz is the tensor's principal value of largest size. A coupling is the size of eQVzz/h, for the isotope's tabulated quadrupole moment Q (Stone, IAEA, INDC(NDS)-0833, 2021). A site's number counts its element's sites in the structure's order.", "The gradients are those of the magnetic state, whose order, uneven filling of the orbitals or slight distortion can give a site a gradient or an asymmetry that the structure's symmetry forbids. Where it makes a site's atoms differ, the largest is given. An NQR line leaves out the hyperfine field of that order, which would split it.", "The remaining notes are on the crystal's structure and ground state.", "r²SCAN can choose the wrong magnetic order, or give one to a crystal that really has none."], "caution": "The crystal's structure or ground state is in some doubt; see the notes after the results.", "structure": {"cell": {"a": 6.069, "b": 8.147, "c": 3.05}, "sites": [["Cu", "4e", 0.25, 0.25, 0], ["Mg", "4d", 0, 0, 0.5], ["O", "4a", 0.25, 0, 0], ["O", "4g", 0, 0.25, 0.4015]], "relaxed_in": "r²SCAN", "starting_structure": "a calculated one from the Materials Project"}, "values": {"sites": {"Cu": {"Vzz_1e21_V_per_m2": -9.55, "asymmetry": 0.06, "Vzz_axis": "at 89° to its shortest bond (to O)", "isotope": "63Cu", "quadrupole_coupling_size_MHz": 50.8, "highest_NQR_line_MHz": 25.4}, "Mg": {"Vzz_1e21_V_per_m2": -1.39, "asymmetry": 0.08, "isotope": "25Mg", "quadrupole_coupling_size_MHz": 6.7, "highest_NQR_line_MHz": 2.01}, "O1": {"Vzz_1e21_V_per_m2": 7.81, "asymmetry": 0.09, "isotope": "17O", "quadrupole_coupling_size_MHz": 4.83, "highest_NQR_line_MHz": 1.45}, "O2": {"Vzz_1e21_V_per_m2": -5.98, "asymmetry": 0.38, "isotope": "17O", "quadrupole_coupling_size_MHz": 3.7, "highest_NQR_line_MHz": 1.08}}}, "ground_state": {"method": "r²SCAN", "program": "dft", "energy_above_hull_meV_per_atom": 38, "magnetic_order": "antiferromagnetic"}, "notes_on_the_results": {"notes": ["By Löwdin's projections, Cu's d orbitals hold 9.37 electrons, and dxy + dx²−y² − (dxz + dyz)/2 − dz² is −0.47, with z along the axis of Vzz. These counts move charge from anions to cations, so they compare only between sites with like neighbours, and to about 0.03 electron. A positive imbalance makes Vzz more positive, but uneven p orbitals, which aren't counted, often outweigh it.", "The remaining notes are on the crystal's structure and ground state.", "Learned potentials relaxed some other structures of this formula and put them higher, and DFT didn't calculate them, so one may still be lower.", "Without a U, the gap in r²SCAN of a compound with moments on an open d shell can be several times too narrow."]}, "run_times": {"this_property": ["r²SCAN single point with electric field gradients (16 atoms, 270 k-points, spin-polarised): 32 s on 16 vCPUs (AMD EPYC).", "r²SCAN single point (16 atoms, 270 k-points, spin-polarised): 40 s on 16 vCPUs (AMD EPYC).", "Together these used 19 vCPU-minutes."]}}